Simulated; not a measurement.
{"formula": "Ti2CoZn2", "space_group": "I4/mmm", "property": "relaxed structure and formation energy", "method": {"name": "r²SCAN", "program": "dft", "known_error": "On magnetic metals in our tests, it missed measured formation enthalpies by 0.08 eV per atom and volumes by 2% on average. Its competing phases and elements may have used any of our builds. Put on one zero, their energies agreed within 0.13 meV per atom in nine of ten, but about one magnetic run in fifty ended in another state."}, "notes": ["A learned potential took the relaxation's first steps, and DFT finished it. No distortion of lower symmetry was looked for, except any that an order of spins or orbitals brings, so the crystal may be unstable against one.", "The hull is built from a list of measured and predicted phases of these elements, in the same method. Most of those were relaxed by a learned potential and then loosely by DFT, which in a few left the potential's cell as it was.", "In our tests the cohesive energies of 22 transition metals missed by 0.4 eV per atom on average, and a compound carries its elements' errors in proportion.", "The states at the Fermi level are averaged over about 0.1 eV.", "The formation energy is relative to ω-Ti (lower in r²SCAN than its usual form), ferromagnetic fcc Co (lower in r²SCAN than its usual form) and hcp Zn.", "Our list of phases has no other structure of this formula, so none was compared.", "r²SCAN puts the magnetic metals Cr, Fe and Co too low in energy beside many of their compounds, so one that has been made can seem unstable, most of all where that element is among its competing phases. In our tests, the formation energies of CoSb, Co₂P, Zr₂Co, HfCo₂, FeGe, FeSi and Cr₃Si lay about 0.1 to 0.2 eV per atom above measured ones, but those of Pt's alloys with Cr or Fe (CrPt₃, FePt, FePt₃ and Fe₃Pt) lay about as far below.", "r²SCAN can give a metal moments that are too large, or that the real one lacks, and can choose the wrong order."], "caution": "Some of these results are doubtful; see the notes after them.", "structure": {"cell": {"a": 2.897, "c": 17.085}, "sites": [["Ti", "4e", 0, 0, 0.4084], ["Co", "2a", 0, 0, 0], ["Zn", "4e", 0, 0, 0.2028]], "relaxed_in": "r²SCAN", "before_relaxation": {"source": "a calculated one from the Alexandria database", "space_group": "I4/mmm", "cell": {"a": 2.888, "c": 17.403}, "sites": [["Ti", "4e", 0, 0, 0.41], ["Co", "2a", 0, 0, 0], ["Zn", "4e", 0, 0, 0.2012]]}}, "values": {"formation_energy_eV_per_atom": -0.22, "energy_above_hull_meV_per_atom": 117, "cohesive_energy_eV_per_atom": 3.63, "band_gap_eV": 0.0, "states_at_fermi_level_per_eV_per_atom": 0.61, "unenhanced_sommerfeld_coefficient_mJ_per_K2_per_mol_of_atoms": 1.45, "density_g_per_cm3": 6.61, "volume_Å3_per_atom": 14.34, "magnetic_order": "ferrimagnetic", "kind_of_order_is_decided_in_this_method": true, "net_moment_μB_per_formula_unit": 1.5, "dimensions_of_bonding": 3, "is_polar": false, "nearest_neighbours_Å": {"Ti–Co": 2.58, "Zn–Zn": 2.61}, "neighbours": {"Ti": "4 Co at 2.58 Å, 4 Zn at 2.79 Å and 5 Ti (4 at 2.90 and 1 at 3.13 Å)", "Co": "8 Ti at 2.58 Å and 4 Co at 2.90 Å [distorted cuboctahedron]", "Zn": "8 Zn (4 at 2.61 and 4 at 2.90 Å) and 4 Ti at 2.79 Å [cuboctahedron]"}, "shortest_distances_of_other_pairs_Å": {"Co–Zn": 3.46}, "lowest_mixture_of_other_formulas": [{"formula": "TiZn2", "space_group": "P6_3/mmc", "share_of_atoms": 0.6, "formation_energy_eV_per_atom": -0.29, "structure_is_from": "the Materials Project"}, {"formula": "TiCo", "space_group": "Pm-3m", "share_of_atoms": 0.4, "formation_energy_eV_per_atom": -0.408, "structure_is_from": "the Materials Project"}], "energy_above_that_mixture_meV_per_atom": 117}, "notes_on_the_results": {"notes": ["In its magnetic order, a distortion strains the crystal by up to 1.0% and shifts atoms by up to 0.03 Å, which is averaged out in the structure that is given."]}, "run_times": {"relaxation_and_ground_state": ["The learned potential PET-OMat, first guess at the structure, which DFT may not use (5 atoms): 8 s on 4 vCPUs (AMD EPYC).", "r²SCAN single point, 9 runs: from 5 s (5 atoms, 675 k-points, light settings) to 28 s (5 atoms, 1,152 k-points, spin-polarised) on 4 vCPUs, summing to 2.0 min.", "r²SCAN single point, 6 runs (spin-polarised): from 19 s (10 atoms, 400 k-points, light settings) to 67 s (20 atoms, 400 k-points, light settings) on 16 vCPUs (Intel Xeon), summing to 3.6 min.", "r²SCAN relaxation (5 atoms, 512 k-points, spin-polarised, 8 steps): 18 s on 4 vCPUs (AMD EPYC).", "r²SCAN relaxation, 3 runs (spin-polarised): from 9 s (5 atoms, 675 k-points, 5 steps) to 46 s (10 atoms, 720 k-points, 4 steps) on 16 vCPUs (Intel Xeon), summing to 89 s.", "r²SCAN single point with band energies (10 atoms, 720 k-points, bands at 447 k-points, spin-polarised): 28 s on 16 vCPUs (AMD EPYC).", "Together these used 99 vCPU-minutes."]}}